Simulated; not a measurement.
{"formula": "Hf6Zr3O", "space_group": "Cmc2_1", "property": "relaxed structure and formation energy", "method": {"name": "r²SCAN", "program": "dft", "known_error": "On alloys and other crystals with few anions or none in our tests, it missed measured formation enthalpies by 0.05 eV per atom and volumes by 1.5% on average. Its competing phases and elements may have used any of our builds. Put on one zero, their energies agreed within 0.13 meV per atom in nine of ten, but about one magnetic run in fifty ended in another state."}, "notes": ["A learned potential took the relaxation's first steps, and DFT finished it. No distortion of lower symmetry was looked for, except any that an order of spins or orbitals brings, so the crystal may be unstable against one.", "The values with spin–orbit coupling rest on a further run, with no atom moved. All the others leave it out.", "The hull is built from a list of measured and predicted phases of these elements, in the same method. Most of those were relaxed by a learned potential and then loosely by DFT, which in a few left the potential's cell as it was.", "In our tests the cohesive energies of 22 transition metals missed by 0.4 eV per atom on average, and a compound carries its elements' errors in proportion.", "The states at the Fermi level are averaged over about 0.1 eV.", "A label such as Hf1 counts that element's sites, in the structure's order.", "The formation energy is relative to hcp Hf, ω-Zr (lower in r²SCAN than its usual form) and O₂ molecules.", "Our list of phases has no other structure of this formula, so none was compared."], "values": {"formation_energy_eV_per_atom": -0.596, "energy_above_hull_meV_per_atom": 21, "cohesive_energy_eV_per_atom": 6.4, "band_gap_eV": 0.0, "states_at_fermi_level_per_eV_per_atom": 0.51, "unenhanced_sommerfeld_coefficient_mJ_per_K2_per_mol_of_atoms": 1.2, "density_g_per_cm3": 10.92, "volume_Å3_per_atom": 20.69, "magnetic_order": "none", "formation_energy_with_spin_orbit_eV_per_atom": -0.596, "band_gap_with_spin_orbit_eV": 0.0, "states_at_fermi_level_with_spin_orbit_per_eV_per_atom": 0.52, "dimensions_of_bonding": 3, "is_polar": true, "nearest_neighbours_Å": {"Hf–O": 2.24, "Zr–O": 2.29, "Hf–Zr": 3.13}, "neighbours": {"Hf1": "1 O at 2.25 Å, 6 Zr (2 at 3.13, 2 at 3.17 and 2 at 3.21 Å) and 6 Hf (2 at 3.17, 2 at 3.20 and 2 at 3.24 Å)", "Hf2 and Hf4": "1 O at 2.24 to 2.26 Å, 8 Hf at 3.13 to 3.23 Å and 4 Zr at 3.13 to 3.25 Å", "Hf3": "6 Zr at 3.14 to 3.22 Å and 6 Hf at 3.16 to 3.24 Å [anticuboctahedron]", "Zr1": "10 Hf at 3.15 to 3.25 Å and 2 Zr at 3.24 Å [anticuboctahedron]", "Zr2": "1 O at 2.29 Å, 10 Hf at 3.13 to 3.24 Å and 2 Zr at 3.21 and 3.24 Å", "O": "4 Hf (2 at 2.24, 1 at 2.25 and 1 at 2.26 Å) and 2 Zr at 2.29 Å [OHf₄Zr₂ octahedron]"}, "lowest_mixture_of_other_formulas": [{"formula": "Hf6O", "space_group": "P-31c", "share_of_atoms": 0.56, "formation_energy_eV_per_atom": -0.865, "structure_is_by_analogy": true}, {"formula": "HfZr2", "space_group": "P6/mmm", "share_of_atoms": 0.36, "formation_energy_eV_per_atom": -0.03, "structure_is_from": "OQMD"}, {"formula": "Zr3O", "space_group": "R-3c", "share_of_atoms": 0.08, "formation_energy_eV_per_atom": -1.52, "structure_is_from": "the Materials Project"}], "energy_above_that_mixture_meV_per_atom": 21}, "structure": {"cell": {"a": 9.692, "b": 16.711, "c": 5.11}, "sites": [["Hf", "4a", 0, 0.0562, 0], ["Hf", "4a", 0, 0.2773, 0.4951], ["Hf", "8b", 0.1659, 0.4443, 0.4997], ["Hf", "8b", 0.1668, 0.2217, 0.0023], ["Zr", "4a", 0, 0.3904, 1.0002], ["Zr", "8b", 0.1658, 0.1103, 0.4947], ["O", "4a", 0, 0.1679, 0.7535]], "relaxed_in": "r²SCAN", "before_relaxation": {"source": "a calculated one from the Alexandria database", "space_group": "Cmc2_1", "cell": {"a": 9.71, "b": 16.735, "c": 5.12}, "sites": [["Hf", "4a", 0, 0.0562, 0], ["Hf", "4a", 0, 0.2773, 0.4947], ["Hf", "8b", 0.1656, 0.4442, 0.4962], ["Hf", "8b", 0.1672, 0.2218, 0.0027], ["Zr", "4a", 0, 0.3901, 0.9966], ["Zr", "8b", 0.1668, 0.11, 0.4935], ["O", "4a", 0, 0.1683, 0.7561]]}}, "notes_on_the_results": {"notes": ["No lower state came from starting with parallel spins."]}, "run_times": {"relaxation_and_ground_state": ["The learned potential PET-MAD, first guess at the structure, which DFT may not use (20 atoms): 11 s on 4 vCPUs (AMD EPYC).", "r²SCAN single point, 2 runs (20 atoms): 52 s (105 k-points, light settings) and 81 s (24 k-points, spin-polarised) on 4 vCPUs (Intel Xeon).", "r²SCAN single point, 3 runs (20 atoms): from 24 s (105 k-points, spin-polarised, light settings) to 68 s (224 k-points) on 16 vCPUs, summing to 2.1 min.", "r²SCAN relaxation (20 atoms, 96 k-points, 6 steps): 1.9 min on 4 vCPUs (Intel Xeon 6975P-C).", "r²SCAN relaxation (20 atoms, 224 k-points, 4 steps): 39 s on 16 vCPUs (AMD EPYC).", "r²SCAN single point with band energies (20 atoms, 120 k-points, bands at 116 k-points): 2.0 min on 16 vCPUs (AMD EPYC).", "r²SCAN single point with density of states (20 atoms, 54 k-points, 432-point k-mesh for the density of states): 95 s on 4 vCPUs (Intel Xeon).", "r²SCAN+SOC single point with density of states (20 atoms, 54 k-points, 432-point k-mesh for the density of states): 8 s on one H100 GPU.", "Together these used 99 vCPU-minutes and 8 s of an H100."]}}